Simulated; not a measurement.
{"formula": "RbTlVCl4", "space_group": "I4mm", "property": "relaxed structure and formation energy", "method": {"name": "r²SCAN+U+rVV10 (U = 1 eV on V)", "program": "our DFT code", "known_error": "On oxides and halides with a U in our tests, it missed measured formation enthalpies by 0.03 eV per atom and volumes by 2% on average. Its competing phases and elements may have used any of our builds. Put on one zero, their energies agreed within 0.13 meV per atom in nine of ten, but about one magnetic run in fifty ended in another state."}, "notes": ["A learned potential took the relaxation's first steps, and DFT finished it. No distortion of lower symmetry was looked for, except any that an order of spins or orbitals brings, so the crystal may be unstable against one.", "The values with spin–orbit coupling rest on a further run, with no atom moved and the spins started along c. All the others leave it out. In our tests on six compounds, our DFT code and VASP differed by 0.01 eV per atom on average in the coupling's effect on the formation energy.", "The hull is built from a list of measured and predicted phases of these elements, in the same method. Most of those were relaxed by a learned potential and then loosely by DFT, which in a few left the potential's cell as it was.", "The energies of the metals with a U, and of O₂, F₂ and Cl₂, each have a shift that is fitted to measured formation enthalpies.", "A label such as Cl1 counts that element's sites, in the structure's order.", "The formation energy is relative to bcc Rb, hcp Tl, V's fitted energy and Cl₂'s fitted energy.", "Our list of phases has no other structure of this formula, so none was compared.", "Its gap is called direct or indirect in the zone of the magnetic cell, which is twice as large as the crystal's primitive cell and folds its bands.", "In our tests on five chlorides and bromides, the gap in r²SCAN with a U was up to 1.5 eV too narrow.", "With spin–orbit coupling a gap in r²SCAN+U+rVV10 is usually too narrow, so it needn't be nearer the real one than the gap without.", "r²SCAN+U+rVV10 can choose the wrong magnetic order, or give one to a crystal that really has none."], "structure": {"cell": {"a": 4.919, "c": 15.935}, "sites": [["Rb", "2a", 0, 0, 0], ["Tl", "2a", 0, 0, 0.2858], ["V", "2a", 0, 0, 0.6436], ["Cl", "2a", 0, 0, 0.4859], ["Cl", "2a", 0, 0, 0.8001], ["Cl", "4b", 0, 0.5, 0.145]], "relaxed_in": "r²SCAN+U+rVV10 (U = 1 eV on V)", "before_relaxation": {"source": "a calculated one from the Alexandria database", "space_group": "I4mm", "cell": {"a": 4.985, "c": 16.236}, "sites": [["Rb", "2a", 0, 0, 0], ["Tl", "2a", 0, 0, 0.2862], ["V", "2a", 0, 0, 0.6444], ["Cl", "2a", 0, 0, 0.491], ["Cl", "2a", 0, 0, 0.7978], ["Cl", "4b", 0, 0.5, 0.1475]]}}, "values": {"formation_energy_eV_per_atom": -1.676, "energy_above_hull_meV_per_atom": 33, "band_gap_eV": 2.9, "gap_is_direct": false, "least_direct_gap_eV": 2.97, "density_g_per_cm3": 4.16, "volume_Å3_per_atom": 27.54, "magnetic_order": "antiferromagnetic", "kind_of_order_is_decided_in_this_method": true, "net_moment_μB_per_formula_unit": 0.0, "formation_energy_with_spin_orbit_eV_per_atom": -1.649, "band_gap_with_spin_orbit_eV": 2.63, "dimensions_of_bonding": 3, "is_polar": true, "nearest_neighbours_Å": {"V–Cl": 2.46, "Rb–Cl": 3.18, "Tl–Cl": 3.19}, "neighbours": {"Rb": "9 Cl (1 at 3.18, 4 at 3.37 and 4 at 3.49 Å)", "Tl": "9 Cl (1 at 3.19, 4 at 3.33 and 4 at 3.49 Å)", "V": "6 Cl (4 at 2.46, 1 at 2.49 and 1 at 2.51 Å) [VCl₆ octahedron]", "Cl1": "1 V at 2.51 Å, 1 Tl at 3.19 Å and 4 Rb at 3.49 Å", "Cl2": "1 V at 2.49 Å, 1 Rb at 3.18 Å and 4 Tl at 3.49 Å", "Cl3": "2 V at 2.46 Å (179° apart), 2 Tl at 3.33 Å and 2 Rb at 3.37 Å"}, "lowest_mixture_of_other_formulas": [{"formula": "RbVCl3", "space_group": "P6_3/mmc", "share_of_atoms": 0.714, "formation_energy_eV_per_atom": -1.929, "structure_is_from": "the Materials Project"}, {"formula": "TlCl", "space_group": "Pm-3m", "share_of_atoms": 0.286, "formation_energy_eV_per_atom": -1.158, "structure_is_from": "the Materials Project"}], "energy_above_that_mixture_meV_per_atom": 33}, "notes_on_the_results": {"notes": ["Through its 9 Cl, Tl shares faces with 4 Tl and 4 V, and corners with 4 Tl and 1 V. Through its 6 Cl, V shares faces with 4 Tl, and corners with 1 Tl and 4 V (V–Cl–V 179°). That count leaves out Rb.", "Occupations of the d shells' natural orbitals, out of 1 for each spin, with U = 1 eV on V: V, majority 0.99 × 3, 0.16, 0.15 and minority 0.13, 0.12, 0.04 × 3."]}, "run_times": {"relaxation_and_ground_state": ["The learned potential PET-OMat, first guess at the structure, which DFT may not use (7 atoms): 8 s on 4 vCPUs (Intel Xeon).", "Our DFT code, r²SCAN+U+rVV10 single point, 5 runs (spin-polarised): from 9 s (7 atoms, 4×4×4 k-mesh, light settings) to 15 s (7 atoms, 75 k-points) on 4 vCPUs (Intel Xeon), summing to 60 s.", "Our DFT code, r²SCAN+U+rVV10 single point (14 atoms, 32 k-points, spin-polarised, light settings): 8 s on 16 vCPUs (Intel Xeon).", "Our DFT code, r²SCAN+U+rVV10 relaxation (7 atoms, 75 k-points, spin-polarised, 6 steps): 34 s on 4 vCPUs (Intel Xeon).", "Our DFT code, r²SCAN+U+rVV10 relaxation, 2 runs (spin-polarised): 11 s (7 atoms, 243 k-points, 2 steps) and 27 s (14 atoms, 120 k-points, 4 steps) on 16 vCPUs (Intel Xeon).", "Our DFT code, r²SCAN+U+rVV10 single point (7 atoms, 32 k-points, light settings): 24 s on 4 vCPUs (Intel Xeon).", "Our DFT code, r²SCAN+U+rVV10 single point with band energies, 3 runs (14 atoms, spin-polarised): from 19 s (16 k-points, bands at 11 k-points) to 33 s (120 k-points, bands at 52 k-points) on 16 vCPUs (Intel Xeon), summing to 77 s.", "Our DFT code, r²SCAN+U+rVV10+SOC single point with band energies, 2 runs (14 atoms, 16 k-points): 23 s (bands at 11 k-points) and 26 s (with a search for the band edges over many further k-points) on 16 vCPUs (Intel Xeon).", "Together these used 54 vCPU-minutes."]}}